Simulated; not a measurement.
{"formula": "Zr2CoSi", "space_group": "Pmc2_1", "property": "magnetic ground state among collinear orders", "method": {"name": "r²SCAN", "program": "dft", "known_error": "On metals of V to Ni other than oxides and halides in our tests, it told rightly whether a magnet has a net moment or is an antiferromagnet in 82 of 96, made strong magnets' net moments 14% too large on average, and gave moments to 13 of 22 that have no magnetic order. Its competing phases and elements may have used any of our builds. Put on one zero, their energies agreed within 0.13 meV per atom in nine of ten, but about one magnetic run in fifty ended in another state."}, "notes": ["The moments are spins alone, and a site's is that within a sphere whose radius is about 0.4 of its atom's shortest bond.", "A label such as Zr1 counts that element's sites, in the structure's order.", "r²SCAN puts the magnetic metals Cr, Fe and Co too low in energy beside many of their compounds, so one that has been made can seem unstable, most of all where that element is among its competing phases.", "Plain r²SCAN's moments in the antiferromagnetic metals that we tested were about right where the measured ones are large, but 1 to 2 μB too high where those are about 2 μB or less. Plain r²SCAN also gives moments, small or large, to many metals that have no magnetic order."], "caution": "Some of these results are doubtful; see the notes after them.", "structure": {"cell": {"a": 3.821, "b": 5.359, "c": 6.826}, "sites": [["Zr", "2a", 0, 0.128, 0], ["Zr", "2b", 0.5, 0.3835, 0.3505], ["Co", "2a", 0, 0.3929, 0.6258], ["Si", "2b", 0.5, 0.1237, 0.7107]], "relaxed_in": "r²SCAN", "starting_structure": "a calculated one from the Open Quantum Materials Database"}, "values": {"magnetic_order": "antiferromagnetic", "kind_of_order_is_decided_in_this_method": true, "net_moment_μB_per_formula_unit": 0.0, "site_moments_μB": {"Zr1": [0.08, -0.08], "Co": [1.27, -1.27]}, "list_of_orders": [{"order": "the ground state's order (spins opposed in none of the Co–Co pairs at 3.60 Å, all at 3.82 Å and all at 5.36 Å)", "energy_meV_per_magnetic_atom": -44}, {"order": "spins opposed in half of the Co–Co pairs at 3.60 Å, all at 3.82 Å and 3/4 at 5.36 Å", "energy_meV_per_magnetic_atom": -39}, {"order": "spins opposed in all of the Co–Co pairs at 3.60 Å, all at 3.82 Å and half at 5.36 Å", "energy_meV_per_magnetic_atom": -36}, {"order": "spins opposed in half of the Co–Co pairs at 3.60 Å, all at 3.82 Å and 1/4 at 5.36 Å", "energy_meV_per_magnetic_atom": -32}, {"order": "parallel spins (1.0 μB on Co)", "energy_meV_per_magnetic_atom": 0}]}, "ground_state": {"method": "r²SCAN", "program": "dft", "energy_above_hull_meV_per_atom": 70}, "notes_on_the_results": {"notes": ["By their coarse meshes of k-points, the list's energies can be several meV off.", "Spins are parallel out to 3.60 Å, and opposed in all of the Co–Co pairs at 3.82 Å and in all at 5.25 Å.", "This is the lowest state found from 13 collinear starts. The list's distances and energies, per Co, are from rougher runs with fewer k-points, on the structure relaxed from parallel spins. With the two compared states relaxed and with the full k-points, this state lies 49 meV per Co below parallel spins. The list leaves out further states, from −21 up."]}}